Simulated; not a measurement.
{"formula": "CaMg3SiN4", "space_group": "I4_1/a", "property": "point defect", "of": {"defect": "Si on Mg's site", "site": ["Mg", "16f", 0.0294, 0.094, 0.5612]}, "method": {"name": "r²SCAN supercell at one k-point, searched from several starting structures in PBEsol, corrected for its size, and set against HSE06's band edges", "program": "VASP 6.6.1, with our DFT code for the band edges and the permittivity, and pydefect 0.10.1 for the correction"}, "notes": ["The remaining notes are on the crystal's structure and ground state.", "The gap in r²SCAN is typically 20 to 30% too narrow, by our tests."], "caution": "Some of these results are doubtful; see the notes after them.", "values": {"host_band_gap_eV": 3.7, "stable_charges": [2, 1, 0], "further_charges_may_be_stable": true, "transition_levels": [{"charges": "+2/+1", "above_valence_band_eV": 3.2, "below_conduction_band_eV": 0.5}, {"charges": "+1/0", "above_valence_band_eV": 3.49, "below_conduction_band_eV": 0.21}], "formation_energy_with_fermi_level_at_valence_band_top_eV": {"+2": -3.45, "+1": -0.25, "0": 3.24}, "formation_energy_with_fermi_level_in_mid_gap_eV": 0.25, "growth_for_these_energies": {"favours_the_defect": "most", "chemical_potentials_from_elements_at_0_K_eV": {"Si": -0.83, "Mg": -0.17}, "in_equilibrium_with": ["solid MgSiN₂ from the Materials Project", "solid Ca₄MgSi₂N₆ (structure by analogy)", "solid CaMgSi from the Materials Project"]}, "opposite_growth": {"chemical_potentials_from_elements_at_0_K_eV": {"Si": -2.99, "Mg": -0.85}, "in_equilibrium_with": ["N₂ gas at 1000 K and 1 bar", "solid Mg₃N₂ from the Materials Project", "solid CaMg₂N₂ from the Materials Project"], "adds_to_formation_energy_eV": 1.48}, "unpaired_electrons": {"+2": 0, "+1": 1, "0": 0}, "capture_of_a_carrier": {"charge_before": 1, "captures": "hole", "zero_phonon_line_eV": 3.2, "relaxation_energy_eV": 0.96, "mean_phonon_energy_meV": 59, "huang_rhys_factor": 16.1, "classical_barrier_to_nonradiative_capture_eV": 1.32, "emission_peak_if_radiative_eV": 2.24, "emission_width_at_300_K_eV": 0.62}}, "structure": {"origin_choice": 2, "cell": {"a": 11.376, "c": 13.413}, "sites": [["Ca", "16f", 0.2255, 0.0148, 0.4037], ["Mg", "16f", 0.0067, 0.3841, 0.3221], ["Mg", "16f", 0.0155, 0.0886, 0.0605], ["Mg", "16f", 0.0294, 0.094, 0.5612], ["Si", "16f", 0.0399, 0.0693, 0.8032], ["N", "16f", 0.0398, 0.3992, 0.9137], ["N", "16f", 0.0539, 0.4289, 0.699], ["N", "16f", 0.0877, 0.4226, 0.1843], ["N", "16f", 0.0992, 0.42, 0.4537]], "relaxed_in": "r²SCAN", "starting_structure": "a measured one from the Crystallography Open Database"}, "ground_state": {"method": "r²SCAN", "program": "our DFT code", "energy_above_hull_meV_per_atom": 0, "magnetic_order": "none"}, "notes_on_the_results": {"notes": ["Charges from +2 to 0 were calculated, in a supercell of 72 atoms whose images lie 10.5 Å apart. There, at one mean-value k-point, away from Γ, VASP relaxed 13 defect structures with PBEsol, and then, with r²SCAN, the best at each charge that the defect held. A relaxation stops, often at its first step in the second functional, once it is predicted to gain under 4 meV more in the first or 8 meV in the second, and that gain is counted. One that runs out of steps may have up to 50 meV left. The size correction (after Kumagai and Oba) uses a static permittivity of 12.6 to 15.0 by axis. Of three sites it is on the one that is lowest at a charge of +2, by 0.17 and 0.59 eV in PBEsol. Its other charges were started only there, and on another site its levels may differ.", "Aligned by the mean electrostatic potential, HSE06's valence-band top lies 0.58 eV below r²SCAN's, and its conduction-band bottom 0.02 eV above r²SCAN's, whose gap is 3.10 eV with the supercell's settings. Unless it is said below, a deep level stays put while those edges move, so its depth changes by that edge's shift.", "At a charge of +2, it has 4 N at 1.76 to 1.82 Å, where Mg had 4 N at 2.06 to 2.14 Å. At a charge of +1, with one unpaired electron and 54% of the atoms' spin on four N, it has 4 N at 1.74 to 1.82 Å, where Mg had 4 N at 2.06 to 2.14 Å. At a charge of 0, it has 3 N at 1.81 to 1.86 Å, where Mg had 4 N at 2.06 to 2.14 Å (of which 1 N is now 3.04 Å away), and lies 0.8 Å off the site.", "At a charge of +1 the defect can capture a hole from the valence-band top, which frees 3.20 eV. The atoms then move, by 2.1 amu^½ Å in mass-weighted distance, and give 0.96 eV to phonons, so the emission peaks at 2.24 eV. Of that relaxation, 0.15 eV is the correction for the cell's size, mostly for the ions' polarisation beyond it. The motion and its forces are only those within the cell. By the forces that set off that motion, the phonons' mean energy is 59 meV, and so the Huang–Rhys factor is 16. That makes the band 0.56 eV wide at half its height in the cold, and 0.62 eV at 300 K. The two states' parabolas cross 1.3 eV up, which is the classical barrier to capture without light. Any error in HSE06's gap passes into these energies. Stiff modes rule the phonons' mean energy, so the Huang–Rhys factor is a lower bound. The hole is taken from its band's edge, though by this method it first traps itself in this crystal, by 0.24 eV, which would lower the zero-phonon line by as much. In our tests in GaN, this method's emission peaks were 0.15 to 0.9 eV too low.", "No run was made at a negative charge, since the search stops where PBEsol shows no level of the defect's own for more electrons, so such a state isn't ruled out.", "N₂ is taken as no richer than at 1000 K and 1 bar, and all else is at 0 K. With the Fermi level less than 1.73 eV above the valence-band top its energy is below zero, so it would form until it had pushed the Fermi level back.", "Only the nearest neighbours are listed, so longer bonds may be left out. HSE06 often makes so wide a gap too narrow, by a few tenths of an eV or, in the widest, by over 2 eV, so levels may lie further from one edge or both than is given, and one just inside the true gap may be missed. The edges' error also passes into the formation energies of charged states, and of those with a shallow or localised carrier."], "on_the_method": {"known_error": "This sort of defect wasn't checked systematically, but donors' levels deeper than 0.1 eV were 0.4 eV from measured ones on average, and anion vacancies' 0.6 eV; formation energies were 0.5 eV off for Schottky and Frenkel pairs, nearly all in halides, and a like calculation of neutral oxygen vacancies was 0.8 eV off."}}, "run_times": {"this_property": ["Our DFT code, r²SCAN single point (72 atoms, 16 k-points): 9 s on 16 vCPUs (AMD EPYC).", "Our DFT code, HSE06 single point with band energies (72 atoms, 2×2×2 k-mesh, bands at 1 k-point): 2.9 min on 32 vCPUs (AMD EPYC).", "Our DFT code, r²SCAN single point with band energies (72 atoms, 3×3×3 k-mesh, bands at 4 k-points): 15 s on 16 vCPUs (AMD EPYC).", "Our DFT code, r²SCAN DFPT Γ-point phonons, permittivity and Born charges with their ground state (72 atoms, 16 k-points, further k-points of its own for the field's response): 6.1 min on 16 vCPUs (AMD EPYC).", "pydefect, finite-size charge corrections, 13 runs: 2 to 3 s each on 4 vCPUs, summing to 27 s.", "Its runs, timed or not, include those on the perfect crystal, and any on an element, but not those behind its hull of competing phases."]}}